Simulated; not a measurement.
{"formula": "HfAs2", "space_group": "I4/mcm", "property": "Bader charges", "method": {"name": "r²SCAN, with Bader's analysis of the density", "program": "our DFT code", "known_error": "In our tests on over 100 crystals, our DFT code's and VASP's mean charges of an element differed by 0.01 e in the median, and by about 0.3 e at most, in perchlorates, where our DFT code's match a calculation with all the electrons."}, "notes": ["A Bader charge is not an oxidation state: in a salt it's usually smaller, and in an alloy it also counts how the atoms share the space.", "Our own script averages the atoms' charges, and gives any maximum of the density on a bond between two like atoms of a non-metal or metalloid to those atoms.", "Electrons between the atoms, as in an electride, count as an atom's unless the density has a maximum there.", "The values leave out spin–orbit coupling."], "caution": "The crystal's structure or ground state is in some doubt; see the notes after the results.", "structure": {"cell": {"a": 5.897, "c": 6.683}, "sites": [["Hf", "4a", 0, 0, 0.25], ["As", "8h", 0.1441, 0.6441, 0]], "relaxed_in": "r²SCAN", "starting_structure": "a calculated one from the Open Quantum Materials Database"}, "values": {"mean_charges_e": {"Hf": 1.78, "As": -0.89}, "mean_basin_volumes_Å3": {"Hf": 13.7, "As": 22.2}}, "ground_state": {"method": "r²SCAN", "program": "our DFT code", "energy_above_hull_meV_per_atom": 28, "magnetic_order": "none"}, "notes_on_the_results": {"notes": ["The remaining notes are on the crystal's structure and ground state.", "The crystal lies 28 meV per atom above another structure of this formula, one from the Materials Project in space group Pnma."]}, "run_times": {"this_property": ["Our DFT code, r²SCAN single point with Bader charges (6 atoms, 9×9×9 k-mesh): 21 s on 4 vCPUs (Intel Xeon)."]}}